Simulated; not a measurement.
{"formula": "La12In3Bi", "space_group": "P4/mmm", "property": "orbital make-up of the electronic states", "method": {"name": "r²SCAN, with Löwdin's projections of the states", "program": "our DFT code", "known_error": "In our tests on 61 crystals, our DFT code and VASP agreed within 0.05 eV on a centre and 1 point on a share nine times in ten, but another choice of orbitals often changes a share by 10 to 60% of itself, and typically moves a centre by 0.1 eV, or by 0.3 for an early metal's d and 0.7 for a metal's p."}, "notes": ["Our DFT code projects the states on free atoms' orbitals, made orthogonal by Löwdin's method, and our own script averages over energy, so counts and shares are approximate.", "A shell's centre is the mean energy of the middle 80% of its filled states, over all its element's atoms, and its marks are the means around their 10% and 90% points. Its count includes its share of the bonds, so a formally empty shell has one too.", "Energies are from the Fermi level, and states are counted down to −12 eV, or −17 for La 5d, In 5s, In 5p, Bi 6s and Bi 6p. A shell may have gaps between its marks, so its centre is a mean and needn't be a level. Weight in a distant band can pull a mark far out, and the centre too.", "Densities of states are of both spins, and are converged to about 5%, except beside narrow peaks and in dips. Those at the Fermi level are averaged over about 0.1 eV, so beside a steep edge they take in its tail.", "The rest of the states lies in shells that aren't named, such as most elements' outer s, or in no orbital, as between the atoms. Most metals' empty p shells aren't projected on, so their neighbours' counts and shares take in part of that weight.", "The d shell of La is wide enough to take in part of the neighbours' states, so its weight in the filled states and at the Fermi level can be too high.", "The f shell of La is empty in the free atom, so its count is mixed in from other states, and its weight in the filled states and at the Fermi level depends much on the projection.", "These states are calculated without spin–orbit coupling, which would split Bi 6p and In 5p."], "caution": "The crystal's structure or ground state is in some doubt; see the notes after the results.", "structure": {"cell": {"a": 5.086, "c": 20.286}, "sites": [["La", "1a", 0, 0, 0], ["La", "1b", 0, 0, 0.5], ["La", "2g", 0, 0, 0.2503], ["La", "4i", 0, 0.5, 0.1255], ["La", "4i", 0, 0.5, 0.3749], ["In", "1c", 0.5, 0.5, 0], ["In", "2h", 0.5, 0.5, 0.2497], ["Bi", "1d", 0.5, 0.5, 0.5]], "relaxed_in": "r²SCAN", "starting_structure": "a calculated one from the Alexandria database"}, "values": {"filled_shells": {"La 5d": {"electrons_per_atom": 2.3, "centre_eV": -1.09, "lower_mark_eV": -3.4, "upper_mark_eV": -0.2}, "La 4f": {"electrons_per_atom": 0.1, "centre_eV": -0.76, "lower_mark_eV": -2.4, "upper_mark_eV": -0.1}, "In 5s": {"electrons_per_atom": 1.2, "centre_eV": -5.15, "lower_mark_eV": -5.5, "upper_mark_eV": -4.5}, "In 5p": {"electrons_per_atom": 2.2, "centre_eV": -1.17, "lower_mark_eV": -2.0, "upper_mark_eV": -0.4}, "Bi 6s": {"electrons_per_atom": 1.6, "centre_eV": -11.06, "lower_mark_eV": -11.1, "upper_mark_eV": -11.0}, "Bi 6p": {"electrons_per_atom": 3.5, "centre_eV": -2.79, "lower_mark_eV": -3.3, "upper_mark_eV": -1.8}}, "states_at_the_fermi_level_per_eV_per_atom": 1.24, "mean_states_per_eV_per_atom_in_ranges_from_the_fermi_level": {"−1.5 to 0 eV": 1.2, "−0.3 to 0 eV": 1.2, "0 to 0.3 eV": 1.19, "0 to 1.5 eV": 1.39}, "shares_at_the_fermi_level_percent": {"La 5d": 76, "In 5p": 9, "La 4f": 8, "Bi 6p": 1, "the rest": 6}, "states_at_the_fermi_level_per_eV_per_atom_of_its_element": {"La 5d": 1.25, "La 4f": 0.13, "In 5s": 0.014, "In 5p": 0.57, "Bi 6s": 0.011, "Bi 6p": 0.22}}, "ground_state": {"method": "r²SCAN", "program": "our DFT code", "energy_above_hull_meV_per_atom": 26, "magnetic_order": "ferromagnetic", "kind_of_order_is_decided_in_this_method": false}, "notes_on_the_results": {"notes": ["Within 1.5 eV of the Fermi level the density of states, per eV and atom and averaged over about 0.1 eV, is highest (1.84) at +1.05 eV. Within 1.5 eV of the Fermi level it is lowest (0.92) at −0.40 eV.", "The remaining notes are on the crystal's structure and ground state.", "The magnetic order is undecided, since the lowest states are too close to rank with confidence. DFT often gives a metal weak moments that the real one lacks, so this one's may not be real."]}, "run_times": {"this_property": ["Our DFT code, r²SCAN single point with density of states (16 atoms, 147 k-points, 676-point k-mesh for the density of states, spin-polarised): 1.9 min on 16 vCPUs (AMD EPYC)."]}}